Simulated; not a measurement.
{"formula": "CaSc2Te4", "space_group": "Cmcm", "property": "Bader charges", "method": {"name": "r²SCAN+rVV10, with Bader's analysis of the density", "program": "our DFT code", "known_error": "In our tests on over 100 crystals, our DFT code's and VASP's mean charges of an element differed by 0.01 e in the median, and by about 0.3 e at most, in perchlorates, where our DFT code's match a calculation with all the electrons."}, "notes": ["A Bader charge is not an oxidation state: in a salt it's usually smaller, and in an alloy it also counts how the atoms share the space.", "Our own script averages the atoms' charges, and gives any maximum of the density on a bond between two like atoms of a non-metal or metalloid to those atoms.", "The values leave out spin–orbit coupling.", "The remaining notes are on the crystal's structure and ground state.", "With spin–orbit coupling a gap in r²SCAN+rVV10 is usually too narrow, so it needn't be nearer the real one than the gap without."], "caution": "The crystal's structure or ground state is in some doubt; see the notes after the results.", "structure": {"cell": {"a": 4.175, "b": 13.711, "c": 14.478}, "sites": [["Ca", "4c", 0, 0.1149, 0.25], ["Sc", "8f", 0, 0.3661, 0.0684], ["Te", "4a", 0, 0, 0], ["Te", "4c", 0, 0.4472, 0.25], ["Te", "8f", 0, 0.2727, 0.6149]], "relaxed_in": "r²SCAN+rVV10", "starting_structure": "a calculated one from the Alexandria database"}, "values": {"mean_charges_e": {"Ca": 1.48, "Sc": 1.7, "Te": -1.22}, "mean_basin_volumes_Å3": {"Ca": 15.1, "Sc": 11.8, "Te": 42.1}}, "ground_state": {"method": "r²SCAN+rVV10", "program": "our DFT code", "energy_above_hull_meV_per_atom": 41, "magnetic_order": "none"}, "notes_on_the_results": {"notes": ["The remaining notes are on the crystal's structure and ground state.", "Another structure of this formula, one built by analogy in space group Pnma, lies 16 meV per atom below the crystal.", "In r²SCAN+rVV10, a gap as narrow as this crystal's is often half the real one, or less."]}, "run_times": {"this_property": ["Our DFT code, r²SCAN+rVV10 single point with Bader charges (14 atoms, 96 k-points): 58 s on 4 vCPUs (Intel Xeon)."]}}